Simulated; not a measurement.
{"formula": "Sr3Sn2As4", "space_group": "P2_1/c", "property": "Mössbauer parameters", "of": {"nucleus": "119Sn"}, "method": {"name": "r²SCAN+rVV10", "program": "dft", "known_error": "In our tests its isomer shifts missed 27 measured ones by 0.12 mm/s on average, and its splittings were typically a quarter off, and too large for tin(II)."}, "notes": ["The parameters are for atoms at rest. Velocities are for the γ ray of 23.87 keV. The splitting has the sign of eQVzz, for the excited level's tabulated quadrupole moment Q of −132 mb (Stone, IAEA, INDC(NDS)-0833, 2021). A site's number counts its element's sites in the structure's order.", "The isomer shift is against CaSnO₃ or SnO₂, from the density at the nucleus by a straight line that is fitted to the measured shifts of 27 sites. How well it ranks similar crystals hasn't been tested.", "Spin–orbit coupling is left out, which can move the gradients at and beside Sn. In our tests it moved some heavy elements' by next to nothing, and Bi's in Bi₂Se₃ by over half."], "caution": "The crystal's structure or ground state is in some doubt; see the notes after the results.", "values": {"sites": {"Sn1": {"isomer_shift_mm_per_s": 1.76, "quadrupole_splitting_mm_per_s": -0.81, "Vzz_1e21_V_per_m2": 9.61, "asymmetry": 0.37, "Vzz_axis": "towards a neighbouring As"}, "Sn2": {"isomer_shift_mm_per_s": 1.95, "quadrupole_splitting_mm_per_s": 0.74, "Vzz_1e21_V_per_m2": -8.94, "asymmetry": 0.11, "Vzz_axis": "towards a neighbouring Sn"}}, "mean_isomer_shift_mm_per_s": 1.86}, "structure": {"cell": {"a": 7.716, "b": 19.201, "c": 7.724, "beta": 111.97}, "sites": [["Sr", "4e", 0.2119, 0.1824, 0.009], ["Sr", "4e", 0.2592, 0.0607, 0.511], ["Sr", "4e", 0.263, 0.5615, 0.5058], ["Sn", "4e", 0.2069, 0.6223, 0.0288], ["Sn", "4e", 0.3206, 0.7436, 0.9102], ["As", "4e", 0.0045, 0.0544, 0.7588], ["As", "4e", 0.0227, 0.6826, 0.2224], ["As", "4e", 0.4745, 0.1949, 0.7721], ["As", "4e", 0.4913, 0.0634, 0.2464]], "relaxed_in": "r²SCAN+rVV10", "starting_structure": "a calculated one from the Materials Project"}, "ground_state": {"method": "r²SCAN+rVV10", "program": "dft", "energy_above_hull_meV_per_atom": 0, "magnetic_order": "none"}, "notes_on_the_results": {"notes": ["By Löwdin's projections, Sn1's valence shell holds 1.24 s and 2.36 p electrons, of which the p orbital along the axis of Vzz holds 0.74 electrons, and the two across it 0.81 each on average; Sn2's valence shell holds 1.32 s and 2.30 p electrons, of which the p orbital along the axis of Vzz holds 0.85 electrons, and the two across it 0.73 each on average. These counts move charge from anions to cations, so they compare only between sites with like neighbours, and to about 0.03 electron. In our tests an imbalance of under 0.2 electron followed the gradient poorly. In a few test crystals an s electron was worth about +3.6 mm/s of shift, and a p electron −0.4.", "The remaining notes are on the crystal's structure and ground state.", "Learned potentials relaxed some other structures of this formula and put them higher, and DFT didn't calculate them, so one may still be lower.", "At its size, the gap in r²SCAN+rVV10 is typically 20 to 40% too narrow, by our tests, and can be under half the real one."]}, "run_times": {"this_property": ["r²SCAN+rVV10 single point with electric field gradients (36 atoms, 48 k-points): 67 s on 16 vCPUs (AMD EPYC).", "r²SCAN+rVV10 single point (36 atoms, 48 k-points): 72 s on 16 vCPUs (AMD EPYC).", "Together these used 37 vCPU-minutes."]}}